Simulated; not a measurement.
{"formula": "La4Ir2Au5", "space_group": "P2/m", "property": "relaxed structure and formation energy", "method": {"name": "r²SCAN", "program": "dft", "known_error": "On alloys and other crystals with few anions or none in our tests, it missed measured formation enthalpies by 0.05 eV per atom and volumes by 1.5% on average. Its competing phases and elements may have used any of our builds. Put on one zero, their energies agreed within 0.13 meV per atom in nine of ten, but about one magnetic run in fifty ended in another state."}, "notes": ["A learned potential took the relaxation's first steps, and DFT finished it. No distortion of lower symmetry was looked for, except any that an order of spins or orbitals brings, so the crystal may be unstable against one.", "The values with spin–orbit coupling rest on a further run, with no atom moved. All the others leave it out.", "The hull is built from a list of measured and predicted phases of these elements, in the same method. Most of those were relaxed by a learned potential and then loosely by DFT, which in a few left the potential's cell as it was.", "In our tests the cohesive energies of 22 transition metals missed by 0.4 eV per atom on average, and a compound carries its elements' errors in proportion.", "The states at the Fermi level are averaged over about 0.1 eV.", "A label such as La1 counts that element's sites, in the structure's order.", "The formation energy is relative to double hcp La, fcc Ir and fcc Au.", "Our list of phases has no other structure of this formula, so none was compared."], "values": {"formation_energy_eV_per_atom": -0.809, "energy_above_hull_meV_per_atom": 57, "cohesive_energy_eV_per_atom": 5.09, "band_gap_eV": 0.0, "states_at_fermi_level_per_eV_per_atom": 0.47, "unenhanced_sommerfeld_coefficient_mJ_per_K2_per_mol_of_atoms": 1.12, "density_g_per_cm3": 11.86, "volume_Å3_per_atom": 24.51, "magnetic_order": "none", "formation_energy_with_spin_orbit_eV_per_atom": -0.804, "band_gap_with_spin_orbit_eV": 0.0, "states_at_fermi_level_with_spin_orbit_per_eV_per_atom": 0.46, "dimensions_of_bonding": 3, "is_polar": false, "nearest_neighbours_Å": {"Ir–Ir": 2.62, "Ir–Au": 2.73, "Au–Au": 2.78, "La–Ir": 2.89}, "neighbours": {"La1": "4 Ir (2 at 2.89 and 2 at 3.42 Å), 6 Au (2 at 3.21, 2 at 3.26 and 2 at 3.30 Å) and 1 La at 3.89 Å", "La2": "2 Ir at 2.97 Å, 8 Au (4 at 3.19, 2 at 3.20 and 2 at 3.42 Å) and 1 La at 3.89 Å", "Ir": "1 Ir at 2.62 Å, 2 Au at 2.73 and 2.84 Å and 6 La (2 at 2.89, 2 at 2.97 and 2 at 3.42 Å)", "Au1": "4 Au (2 at 2.78 and 2 at 3.25 Å, the nearest two 180° apart) and 4 La at 3.20 Å", "Au2": "1 Ir at 2.84 Å, 2 Au at 2.90 and 3.25 Å and 6 La (2 at 3.19, 2 at 3.21 and 2 at 3.30 Å)", "Au3": "1 Ir at 2.73 Å, 2 Au at 2.78 and 3.03 Å and 6 La (2 at 3.19, 2 at 3.26 and 2 at 3.42 Å)"}, "lowest_mixture_of_other_formulas": [{"formula": "LaAu2", "space_group": "P6/mmm", "share_of_atoms": 0.614, "formation_energy_eV_per_atom": -0.885, "structure_is_by_analogy": true}, {"formula": "LaIr2", "space_group": "Fd-3m", "share_of_atoms": 0.204, "formation_energy_eV_per_atom": -0.781, "structure_is_from": "the Materials Project"}, {"formula": "La2IrAu", "space_group": "C2/m", "share_of_atoms": 0.182, "formation_energy_eV_per_atom": -0.896, "structure_is_from": "our own calculations"}], "energy_above_that_mixture_meV_per_atom": 57}, "structure": {"cell": {"a": 7.397, "b": 4.008, "c": 9.101, "beta": 92.7}, "sites": [["La", "2m", 0.2596, 0, 0.6087], ["La", "2m", 0.2889, 0, 0.154], ["Ir", "2n", 0.4591, 0.5, 0.3583], ["Au", "1b", 0, 0.5, 0], ["Au", "2n", 0.0746, 0.5, 0.3553], ["Au", "2n", 0.343, 0.5, 0.8869]], "relaxed_in": "r²SCAN", "before_relaxation": {"source": "a calculated one from the Alexandria database", "space_group": "P2/m", "cell": {"a": 7.526, "b": 3.958, "c": 9.096, "beta": 93.05}, "sites": [["La", "2m", 0.2673, 0, 0.5856], ["La", "2m", 0.296, 0, 0.1464], ["Ir", "2n", 0.435, 0.5, 0.3555], ["Au", "1b", 0, 0.5, 0], ["Au", "2n", 0.0538, 0.5, 0.3405], ["Au", "2n", 0.3303, 0.5, 0.8692]]}}, "notes_on_the_results": {"notes": ["No lower state came from starting with parallel or opposed spins."]}, "run_times": {"relaxation_and_ground_state": ["The learned potential PET-MAD, first guess at the structure, which DFT may not use (11 atoms): 9 s on 4 vCPUs (AMD EPYC).", "r²SCAN single point, 5 runs (11 atoms): from 17 s (120 k-points, light settings) to 25 s (36 k-points, spin-polarised) on 4 vCPUs, summing to 98 s.", "r²SCAN single point, 9 runs: from 11 s (11 atoms, 120 k-points, spin-polarised, light settings) to 31 s (22 atoms, 72 k-points, spin-polarised, light settings) on 16 vCPUs, summing to 3.0 min.", "r²SCAN relaxation, 2 runs (11 atoms): 25 s (320 k-points, 6 steps) and 35 s (140 k-points, 12 steps) on 16 vCPUs (AMD EPYC).", "r²SCAN single point with band energies (11 atoms, 168 k-points, bands at 243 k-points): 24 s on 16 vCPUs (AMD EPYC).", "r²SCAN single point with density of states (11 atoms, 72 k-points, 576-point k-mesh for the density of states): 15 s on 16 vCPUs (AMD EPYC).", "r²SCAN+SOC single point with density of states (11 atoms, 72 k-points, 576-point k-mesh for the density of states): 65 s on 16 vCPUs (AMD EPYC).", "Together these used 98 vCPU-minutes."]}}